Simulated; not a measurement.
{"formula": "AgInSbS4", "space_group": "Imma", "property": "surface energy and work function", "of": {"face": "(1 0 3)", "termination": "half a plane of Sb, with 3 S at 0.75 Å beneath it as cut"}, "method": {"name": "r²SCAN on a slab", "program": "dft", "known_error": "In our r²SCAN tests, work functions were 0.2 eV too low on average and up to 0.7 (37 faces of 16 crystals), and five elements' mean surface energies within 21% of measurement; compounds' are untested."}, "notes": ["The surface stress is rough: in our test on one face of a metal, it went from 0.8 to 1.9 N/m with the mesh and the thickness.", "The cut leaves half of one plane on each side, and a face that ends in a whole plane can have very different values.", "The cut breaks 5.1 Sb–S (2.64 to 2.67 Å), 4.1 In–S (2.68 Å) and 2.0 Ag–S (2.50 Å) bonds per nm², for the two new faces together.", "The slab is bare and stoichiometric. A learned potential (PET-OMat) chose its cut and starting positions, from which r²SCAN relaxed it, with its middle held. A reconstruction may have been missed, and no other thickness was tried.", "The values leave out spin–orbit coupling."], "caution": "Some of these results are doubtful; see the notes after them.", "values": {"surface_energy_J_per_m2": 0.31, "work_function_eV": 5.68, "tensile_surface_stress_averaged_over_directions_N_per_m": 0.2, "outer_atoms_move_out_from_slab_middle_A": {"Sb": -0.34}}, "structure": {"cell": {"a": 7.624, "b": 7.689, "c": 11.083}, "sites": [["Ag", "4e", 0, 0.25, 0.6189], ["In", "4a", 0, 0, 0], ["Sb", "4c", 0.25, 0.25, 0.25], ["S", "8h", 0, 0.0078, 0.2414], ["S", "8i", 0.233, 0.25, 0.0117]], "relaxed_in": "r²SCAN", "starting_structure": "a calculated one from the Alexandria database", "slab": {"atoms": 112, "thickness_A": 13.3, "surface_cell": {"a": 13.28, "b": 15.38, "gamma": 73.2}}}, "ground_state": {"method": "r²SCAN", "program": "dft", "energy_above_hull_meV_per_atom": 38, "magnetic_order": "none"}, "notes_on_the_results": {"notes": ["The atoms of so soft a crystal can stay where the learned potential left them, with forces under the limit, so the outer atoms' moves are unsure.", "Another cut of this face gives 0.26 J/m², as the mean of its two sides.", "Another cut of this face gives 0.32 J/m², as the mean of its two sides."]}, "run_times": {"this_property": ["The learned potential PET-OMat, first guess at the structure, which DFT may not use (14 atoms): 8 s on 4 vCPUs (AMD EPYC).", "The learned potential PET-OMat, screening and relaxations of candidate slabs, 3 runs (at most 112 atoms): from 97 s (1 face) to 7.8 min (12 faces) on 16 vCPUs (Intel Xeon), summing to 11 min.", "r²SCAN relaxation in a fixed cell, 6 runs (cell with vacuum): from 34 s (28 atoms, 25 k-points, 6 steps) to 4.0 min (112 atoms, 9 k-points, 9 steps) on 16 vCPUs (AMD EPYC), summing to 14 min.", "r²SCAN single point, 12 runs: from 43 s (14 atoms, 800 k-points) to 3.7 min (112 atoms, 20 k-points, cell with vacuum) on 16 vCPUs (AMD EPYC), summing to 21 min.", "Together these used 12 vCPU-hours.", "These runs were for 6 cuts of its faces together."]}}